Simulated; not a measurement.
{"formula": "In", "space_group": "I4/mmm", "property": "electric field gradients and quadrupole couplings", "method": {"name": "r²SCAN", "program": "dft", "known_error": "In our tests on 74 crystals, 83 quadrupole couplings of various elements lay typically 10% from the measured ones, and within 25% four times in five, though small ones can be far off."}, "notes": ["The gradients are for atoms at rest. Vzz is the tensor's principal value of largest size. A coupling is the size of eQVzz/h, for the isotope's tabulated quadrupole moment Q (Stone, IAEA, INDC(NDS)-0833, 2021).", "Spin–orbit coupling is left out, which can move the gradients at and beside In. In our tests it moved some heavy elements' by next to nothing, and Bi's in Bi₂Se₃ by over half."], "caution": "Some of these results are doubtful; see the notes after them.", "structure": {"cell": {"a": 3.286, "c": 4.871}, "sites": [["In", "2a", 0, 0, 0]], "relaxed_in": "r²SCAN", "starting_structure": "a measured one from the Crystallography Open Database"}, "values": {"sites": {"In": {"Vzz_1e21_V_per_m2": 1.54, "asymmetry": 0.0, "Vzz_axis": "along c", "isotope": "115In", "quadrupole_coupling_size_MHz": 28.8, "highest_NQR_line_MHz": 4.8}}}, "measured": ["The measured quadrupole coupling of its In atoms is 45.24 MHz, for ¹¹⁵In, at 4.2 K, by nuclear quadrupole resonance, on a polycrystal (quoted by Vianden, in a table of electric field gradients in metals)."], "ground_state": {"method": "r²SCAN", "program": "dft", "energy_above_hull_meV_per_atom": 0, "magnetic_order": "none"}, "notes_on_the_results": {"notes": ["At In, a coarser mesh of k-points changes the gradient by 7%.", "By Löwdin's projections, In's p orbital along the axis of Vzz holds 0.55 electrons, and the two across it 0.57 each on average. These counts move charge from anions to cations, so they compare only between sites with like neighbours, and to about 0.03 electron. So small an imbalance says little about the gradient."]}, "run_times": {"this_property": ["r²SCAN single point with electric field gradients, 2 runs (1 atom): 5 s (25×25×25 k-mesh) and 13 s (34×34×34 k-mesh) on 4 vCPUs (AMD EPYC).", "r²SCAN single point (1 atom, 20×20×20 k-mesh): 4 s on 4 vCPUs (AMD EPYC).", "Together these used 88 vCPU-seconds."]}}